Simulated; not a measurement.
{"formula": "NbRu3Al2", "space_group": "P4/mmm", "property": "optical response and colour of a metal", "method": {"name": "r²SCAN", "program": "dft", "known_error": "In our tests on 21 metals, its reflectance near 633 nm missed the measured one by 4 percentage points in the median, but by 19 to 28 in copper, TiN and AuAl₂, and in an earlier test by 38 in VN."}, "notes": ["The spectrum is that of independent particles, without local fields or spin–orbit coupling. The free electrons' damping isn't calculated, but taken as 0.1 eV. The transitions between bands are smeared by 0.1 eV, and their lifetimes, which would smooth peaks and dips, are left out.", "A reflectance is a flat surface's at normal incidence, and the colour is that of its mirror reflection in daylight. They and ε are means over polarisations. The film is free-standing and has that mean ε, and the sunlight is AM1.5G. The sphere is far smaller than the wavelength, and a value for a range is a mean over photon energy.", "The lowest plasmon is taken as the first energy at which ε₁ rises through zero with an ε₂ under 2, or under 5 if that zero is sharp. The strongest peak of energy loss can lie far higher. Over 8 eV ε₁ often grazes zero, so the plasmon can be many eV wide, and another zero could have counted. Its energy hasn't been tested against measurement."], "structure": {"cell": {"a": 3.075, "c": 9.008}, "sites": [["Nb", "1a", 0, 0, 0], ["Ru", "1d", 0.5, 0.5, 0.5], ["Ru", "2h", 0.5, 0.5, 0.1707], ["Al", "2g", 0, 0, 0.3442]], "relaxed_in": "r²SCAN", "starting_structure": "a calculated one from the Alexandria database"}, "values": {"unscreened_plasma_energy_of_free_electrons_eV": 4.88, "least_unscreened_plasma_energy_over_polarisations_eV": 4.65, "polarisation_of_plasmon_and_onset": "none, as they are those of the mean ε", "lowest_plasmon_eV": 23.37, "interband_onset_eV": null, "reflectance_percent": {"450 nm": 50, "550 nm": 53, "633 nm": 51, "650 nm": 50}, "permittivity_at_633_nm": {"ε1": 17, "ε2": 22}, "interband_ε2": {"0.5 eV": 18, "0.75 eV": 7.4, "1 eV": 8.4, "1.25 eV": 8.6, "1.5 eV": 14, "2 eV": 23, "3 eV": 23, "5 eV": 14}, "colour_CIELAB": {"L*": 78, "a*": -2, "b*": 2, "C*": 3}, "sunlight_absorbed_by_an_opaque_piece_percent": 48, "daylight_through_a_10_nm_film_percent": 17, "width_of_hyperbolic_range_eV": 0.0, "absorption_of_a_small_sphere_in_water_um2_per_um3": {"400 to 700 nm": 8.5, "700 to 1350 nm": 5.6}, "mean_interband_ε2_from_800_to_2500_nm": 9.8}, "ground_state": {"method": "r²SCAN", "program": "dft", "energy_above_hull_meV_per_atom": 63, "magnetic_order": "none"}, "notes_on_the_results": {"notes": ["The free electrons' plasma energy is 4.88 eV (5.0 across c and 4.6 along c). The mean ε₁ first rises through zero at 1.04 eV, but with an ε₂ of 10 that is too damped to count as a plasmon. The lowest zero that is sharp, or has little loss, is the plasmon at 23.37 eV.", "Up to 8 eV, the mean ε₂ of the transitions between bands has a local peak of 25 at 2.2 eV. It is already over 1 at 0.3 eV, the lowest energy that is looked at, so no onset is given. A clear window, in which it stays under 1 just above the plasmon, is looked for only where the plasmon lies under 5 eV.", "At 633 nm, depending on the polarisation, it reflects 52% across c and 48% along c, a contrast of 4 points.", "Between 0.5 and 5 eV, a small sphere of it in water absorbs with its most prominent peak at 1.01 eV, where its cross-section for each volume is 10 μm² per μm³ and ε is −1.6 + 8.1i for the polarisation that absorbs most. By 5 eV that cross-section has risen further, to 39. The sphere's plasmon needs ε₁ near −3.5 and a small ε₂.", "From 3.87 eV to 4.36 eV, ε₁ is negative for one polarisation and positive for another, and that is the widest of several such stretches. But to count as hyperbolic it has to be larger in size than ε₂ in both, and no such range is 0.05 eV wide. Within that stretch it comes nearest at 4.24 eV, where ε is −3.5 + 16i across c and 5.2 + 21i along c."]}, "run_times": {"this_property": ["r²SCAN single point with independent-particle optics (6 atoms, 726 k-points, 363-point k-mesh for the optics, 81 bands, k·p interpolation between the k-points): 41 s on 4 vCPUs (AMD EPYC)."]}}